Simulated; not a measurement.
{"formula": "Ta5W4Fe", "space_group": "P4/mmm", "property": "electric field gradients and quadrupole couplings", "method": {"name": "r²SCAN", "program": "dft", "known_error": "In our tests on 74 crystals, none a known magnet or with a U, 83 quadrupole couplings lay typically 10% from the measured ones, but small ones can be far off, and in four salts with nearly degenerate d orbitals Fe's Mössbauer splittings were mostly 1.6 to 3 times too large."}, "notes": ["Spin–orbit coupling is left out, which can move the gradients at and beside Ta and W. In our tests it moved some heavy elements' by next to nothing, and Bi's in Bi₂Se₃ by over half.", "The gradients are those of the magnetic state, whose order, uneven filling of the orbitals or slight distortion can give a site a gradient or an asymmetry that the structure's symmetry forbids. An NQR line leaves out the hyperfine field of that order, which would split it.", "The remaining notes are on the crystal's structure and ground state.", "r²SCAN puts the magnetic metals Cr, Fe and Co too low in energy beside many of their compounds, so one that has been made can seem unstable, most of all where that element is among its competing phases.", "r²SCAN can give a metal moments that are too large, or that the real one lacks, and can choose the wrong order."], "caution": "Some of these results are doubtful; see the notes after them.", "structure": {"cell": {"a": 3.207, "c": 15.907}, "sites": [["Ta", "1a", 0, 0, 0], ["Ta", "2g", 0, 0, 0.2041], ["Ta", "2g", 0, 0, 0.4059], ["W", "2h", 0.5, 0.5, 0.1016], ["W", "2h", 0.5, 0.5, 0.3056], ["Fe", "1d", 0.5, 0.5, 0.5]], "relaxed_in": "r²SCAN", "starting_structure": "a calculated one from the Alexandria database"}, "values": {"sites": null}, "ground_state": {"method": "r²SCAN", "program": "dft", "energy_above_hull_meV_per_atom": 23, "magnetic_order": "antiferromagnetic", "kind_of_order_is_decided_in_this_method": false}, "notes_on_the_results": {"notes": ["The gradients are for atoms at rest. Vzz is the tensor's principal value of largest size, in 10²¹ V/m², and η its asymmetry. C_Q is the size of eQVzz/h, for ¹⁸¹Ta, which has spin 7/2 and Q = +3170 mb (Stone, IAEA, INDC(NDS)-0833, 2021). A site's number counts its element's sites in the structure's order. None is given as a value, since a gradient at Ta didn't settle.", "The gradient at Ta1 didn't settle, since its Vzz of about +1.40 changes by 0.44 on a coarser mesh of k-points.", "The gradient at Ta2 didn't settle, since its Vzz of about +0.02 changes by 0.07 on a coarser mesh of k-points.", "At Ta3, Vzz = +4.40 along c (towards a neighbouring Ta) and η = 0, so ¹⁸¹Ta has C_Q = 337 MHz and its highest NQR line at 72.2 MHz.", "By Löwdin's projections, Ta3's d orbitals hold 4.08 electrons, and dxy + dx²−y² − (dxz + dyz)/2 − dz² is −0.02, with z along the axis of Vzz. These counts move charge from anions to cations, so they compare only between sites with like neighbours, and to about 0.03 electron. A positive imbalance makes Vzz more positive, but uneven p orbitals, which aren't counted, often outweigh it.", "Vzz at other sites: W1 +0.82, W2 +4.37, Fe −2.55. Vzz at W1 is unsure, since it changes much with the k-points.", "At another element's site that isn't called unsure, a coarser mesh of k-points may change the gradient by up to a quarter, or by 0.04 × 10²¹ V/m² where it is small.", "The remaining notes are on the crystal's structure and ground state.", "The magnetic order is undecided, since the lowest states are too close to rank with confidence."]}, "run_times": {"this_property": ["r²SCAN single point with electric field gradients, 2 runs (20 atoms, spin-polarised): 37 s (256 k-points) and 81 s (578 k-points) on 16 vCPUs (AMD EPYC).", "r²SCAN single point (20 atoms, 256 k-points, spin-polarised): 53 s on 16 vCPUs (AMD EPYC).", "Together these used 46 vCPU-minutes."]}}